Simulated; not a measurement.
{"formula": "Sn2BiSb2", "space_group": "R-3m", "property": "Mössbauer parameters", "of": {"nucleus": "119Sn"}, "method": {"name": "r²SCAN+rVV10", "program": "dft", "known_error": "In our tests its isomer shifts missed 27 measured ones by 0.12 mm/s on average, and its splittings were typically a quarter off, and too large for tin(II)."}, "notes": ["The parameters are for atoms at rest. Velocities are for the γ ray of 23.87 keV. The splitting has the sign of eQVzz, for the excited level's tabulated quadrupole moment Q of −132 mb (Stone, IAEA, INDC(NDS)-0833, 2021).", "The isomer shift is against CaSnO₃ or SnO₂, from the density at the nucleus by a straight line that is fitted to the measured shifts of 27 sites. How well it ranks similar crystals hasn't been tested.", "Spin–orbit coupling is left out, which can move the gradients at and beside Sn, Bi and Sb. In our tests it moved some heavy elements' by next to nothing, and Bi's in Bi₂Se₃ by over half."], "values": {"sites": {"Sn": {"isomer_shift_mm_per_s": 2.54, "quadrupole_splitting_mm_per_s": 0.19, "Vzz_1e21_V_per_m2": -2.27, "asymmetry": 0, "Vzz_axis": "along c"}}}, "structure": {"cell": {"a": 4.332, "c": 27.386}, "sites": [["Sn", "6c", 0, 0, 0.2009], ["Bi", "3a", 0, 0, 0], ["Sb", "6c", 0, 0, 0.4044]], "relaxed_in": "r²SCAN+rVV10", "starting_structure": "a calculated one from the Alexandria database"}, "ground_state": {"method": "r²SCAN+rVV10", "program": "dft", "energy_above_hull_meV_per_atom": 44, "magnetic_order": "none"}, "notes_on_the_results": {"notes": ["At Sn, a coarser mesh of k-points changes the quadrupole splitting by 0.01 mm/s.", "By Löwdin's projections, Sn's valence shell holds 1.58 s and 2.41 p electrons, of which the p orbital along the axis of Vzz holds 0.82 electrons, and the two across it 0.79 each on average. These counts move charge from anions to cations, so they compare only between sites with like neighbours, and to about 0.03 electron. In our tests an imbalance of under 0.2 electron followed the gradient poorly. In a few test crystals an s electron was worth about +3.6 mm/s of shift, and a p electron −0.4."]}, "run_times": {"this_property": ["r²SCAN+rVV10 single point with electric field gradients (5 atoms, 3,200 k-points): 11 s on 16 vCPUs (AMD EPYC).", "r²SCAN+rVV10 single point with electric field gradients (5 atoms, 1,350 k-points): 20 s on 4 vCPUs (AMD EPYC).", "r²SCAN+rVV10 single point (5 atoms, 722 k-points): 18 s on 4 vCPUs (AMD EPYC).", "Together these used 5.5 vCPU-minutes."]}}